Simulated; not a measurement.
{"formula": "Pb2B5O9I", "space_group": "Pnn2", "property": "electric field gradients and quadrupole couplings", "method": {"name": "r²SCAN", "program": "dft", "known_error": "In our tests on 74 crystals, 83 quadrupole couplings of various elements lay typically 10% from the measured ones, and within 25% four times in five, though small ones can be far off."}, "notes": ["The gradients are for atoms at rest. Vzz is the tensor's principal value of largest size. A coupling is the size of eQVzz/h, for the isotope's tabulated quadrupole moment Q (Stone, IAEA, INDC(NDS)-0833, 2021). A site's number counts its element's sites in the structure's order.", "Spin–orbit coupling is left out, which can move the gradients at and beside Pb and I. In our tests it moved some heavy elements' by next to nothing, and Bi's in Bi₂Se₃ by over half.", "We haven't compared a gradient at Pb1 and Pb2 with measurement, so the known error doesn't cover it.", "The remaining notes are on the crystal's structure and ground state.", "The gap in r²SCAN is typically 20 to 30% too narrow, by our tests.", "With spin–orbit coupling a gap in r²SCAN is usually too narrow, so it needn't be nearer the real one than the gap without."], "caution": "Some of these results are doubtful; see the notes after them.", "structure": {"cell": {"a": 11.602, "b": 11.77, "c": 6.518}, "sites": [["Pb", "4c", 0.0517, 0.238, 0], ["Pb", "4c", 0.2316, 0.4632, 0.3508], ["B", "4c", 0.01, 0.7533, 0.4778], ["B", "4c", 0.1811, 0.7312, 0.703], ["B", "4c", 0.2033, 0.8228, 0.3513], ["B", "4c", 0.2138, 0.2135, 0.536], ["B", "4c", 0.2332, 0.0459, 0.3175], ["O", "4c", 0.0558, 0.7202, 0.6619], ["O", "4c", 0.0795, 0.7944, 0.3252], ["O", "4c", 0.1052, 0.2599, 0.4367], ["O", "4c", 0.1921, 0.7648, 0.9174], ["O", "4c", 0.2143, 0.0873, 0.5102], ["O", "4c", 0.2214, 0.239, 0.7513], ["O", "4c", 0.2249, 0.9352, 0.259], ["O", "4c", 0.2319, 0.8206, 0.5722], ["O", "4c", 0.2387, 0.6213, 0.6618], ["I", "2a", 0, 0, 0.7959], ["I", "2b", 0, 0.5, 0.0599]], "relaxed_in": "r²SCAN", "starting_structure": "a measured one from the Crystallography Open Database"}, "values": {"sites": {"Pb1": {"Vzz_1e21_V_per_m2": 12.4, "asymmetry": 0.98}, "Pb2": {"Vzz_1e21_V_per_m2": 11.3, "asymmetry": 0.91}, "B1": {"Vzz_1e21_V_per_m2": 2.59, "asymmetry": 0.09, "isotope": "11B", "quadrupole_coupling_size_MHz": 2.54, "highest_NQR_line_MHz": 1.27}, "B2": {"Vzz_1e21_V_per_m2": -0.31, "asymmetry": 0.24, "isotope": "11B", "quadrupole_coupling_size_MHz": 0.304, "highest_NQR_line_MHz": 0.154}, "B3": {"Vzz_1e21_V_per_m2": -0.26, "asymmetry": 0.41, "isotope": "11B", "quadrupole_coupling_size_MHz": 0.257, "highest_NQR_line_MHz": 0.132}, "B4": {"Vzz_1e21_V_per_m2": -0.55, "asymmetry": 0.83, "isotope": "11B", "quadrupole_coupling_size_MHz": 0.536, "highest_NQR_line_MHz": 0.297}, "B5": {"Vzz_1e21_V_per_m2": 2.47, "asymmetry": 0.13, "isotope": "11B", "quadrupole_coupling_size_MHz": 2.42, "highest_NQR_line_MHz": 1.22}, "O1": {"Vzz_1e21_V_per_m2": 7.28, "asymmetry": 0.49, "isotope": "17O", "quadrupole_coupling_size_MHz": 4.51, "highest_NQR_line_MHz": 1.29}, "O2": {"Vzz_1e21_V_per_m2": 8.1, "asymmetry": 0.27, "isotope": "17O", "quadrupole_coupling_size_MHz": 5.01, "highest_NQR_line_MHz": 1.48}, "O3": {"Vzz_1e21_V_per_m2": 9.21, "asymmetry": 0.92, "isotope": "17O", "quadrupole_coupling_size_MHz": 5.7, "highest_NQR_line_MHz": 1.53}, "O4": {"Vzz_1e21_V_per_m2": 7.63, "asymmetry": 0.7, "isotope": "17O", "quadrupole_coupling_size_MHz": 4.72, "highest_NQR_line_MHz": 1.31}, "O5": {"Vzz_1e21_V_per_m2": 7.87, "asymmetry": 0.49, "isotope": "17O", "quadrupole_coupling_size_MHz": 4.87, "highest_NQR_line_MHz": 1.4}, "O6": {"Vzz_1e21_V_per_m2": 9.25, "asymmetry": 0.81, "isotope": "17O", "quadrupole_coupling_size_MHz": 5.72, "highest_NQR_line_MHz": 1.56}, "O7": {"Vzz_1e21_V_per_m2": 9.45, "asymmetry": 0.15, "isotope": "17O", "quadrupole_coupling_size_MHz": 5.85, "highest_NQR_line_MHz": 1.75}, "O8": {"Vzz_1e21_V_per_m2": -7.67, "asymmetry": 0.97, "isotope": "17O", "quadrupole_coupling_size_MHz": 4.75, "highest_NQR_line_MHz": 1.26}, "O9": {"Vzz_1e21_V_per_m2": 8.04, "asymmetry": 0.53, "isotope": "17O", "quadrupole_coupling_size_MHz": 4.98, "highest_NQR_line_MHz": 1.42}, "I1": {"Vzz_1e21_V_per_m2": -18.2, "asymmetry": 0.87, "Vzz_axis": "along c", "isotope": "127I", "quadrupole_coupling_size_MHz": 303, "highest_NQR_line_MHz": 81.9}, "I2": {"Vzz_1e21_V_per_m2": 21.8, "asymmetry": 0.31, "Vzz_axis": "at 14° to its shortest bond (to Pb)", "isotope": "127I", "quadrupole_coupling_size_MHz": 363, "highest_NQR_line_MHz": 107}}}, "ground_state": {"method": "r²SCAN", "program": "dft", "energy_above_hull_meV_per_atom": 4, "magnetic_order": "none"}, "notes_on_the_results": {"notes": ["By Löwdin's projections, I1's p orbital along the axis of Vzz holds 1.84 electrons, and the two across it 1.66 each on average; I2's p orbital along the axis of Vzz holds 1.63 electrons, and the two across it 1.81 each on average. These counts move charge from anions to cations, so they compare only between sites with like neighbours, and to about 0.03 electron. In our tests an imbalance of under 0.2 electron followed the gradient poorly.", "Where the asymmetry is near 1, Vzz's sign and axis say little.", "The remaining notes are on the crystal's structure and ground state.", "The ground state's band edges weren't searched for again with spin–orbit coupling, so its gap with that may be too wide."]}, "run_times": {"this_property": ["r²SCAN single point with electric field gradients (68 atoms, 54 k-points): 58 s on 16 vCPUs (Intel Xeon).", "r²SCAN single point (68 atoms, 54 k-points): 2.4 min on 16 vCPUs (Intel Xeon).", "Together these used 54 vCPU-minutes."]}}